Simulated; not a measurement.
{"formula": "C18H18GeSn", "space_group": "P-1", "property": "orbital make-up of the electronic states", "method": {"name": "r²SCAN+rVV10, with Löwdin's projections of the states", "program": "our DFT code", "known_error": "In our tests on 61 crystals, our DFT code and VASP agreed within 0.05 eV on a centre and 1 point on a share nine times in ten, but another choice of orbitals often changes a share by 10 to 60% of itself, and typically moves a centre by 0.1 eV, or by 0.3 for an early metal's d and 0.7 for a metal's p."}, "notes": ["Our DFT code projects the states on free atoms' orbitals, made orthogonal by Löwdin's method, and our own script averages over energy, so counts and shares are approximate.", "A shell's centre is the mean energy of the middle 80% of its filled states, over all its element's atoms, and its marks are the means around their 10% and 90% points. Its count includes its share of the bonds, so a formally empty shell has one too.", "Energies are from the valence-band top, and states are counted down to −12 eV, or −17 for Sn 5s, Sn 5p, Ge 4s, Ge 4p and C 2p. A shell may have gaps between its marks, so its centre is a mean and needn't be a level. Weight in a distant band can pull a mark far out, and the centre too.", "The shares of the highest filled and the lowest empty state are means over any states that are degenerate with them. Those within 0.3 eV can differ, since a flatter band nearby can outweigh that state.", "The rest of the states lies in shells that aren't named, such as most elements' outer s, or in no orbital, as between the atoms.", "These states are calculated without spin–orbit coupling, which would split Sn 5p.", "The remaining notes are on the crystal's structure and ground state.", "In a crystal of molecules, the gap in r²SCAN+rVV10 was typically 35 to 45% narrower than by G₀W₀ in our tests."], "values": {"filled_shells": {"Sn 5s": {"electrons_per_atom": 1.1, "centre_eV": -6.33, "lower_mark_eV": -10.5, "upper_mark_eV": -3.0}, "Sn 5p": {"electrons_per_atom": 2.1, "centre_eV": -2.1, "lower_mark_eV": -9.5, "upper_mark_eV": -0.3}, "Ge 4s": {"electrons_per_atom": 1.2, "centre_eV": -8.31, "lower_mark_eV": -8.7, "upper_mark_eV": -6.3}, "Ge 4p": {"electrons_per_atom": 2.7, "centre_eV": -2.05, "lower_mark_eV": -3.8, "upper_mark_eV": -0.2}, "C 2p": {"electrons_per_atom": 3.2, "centre_eV": -4.23, "lower_mark_eV": -10.6, "upper_mark_eV": -0.4}, "H 1s": {"electrons_per_atom": 0.8, "centre_eV": -4.7, "lower_mark_eV": -9.0, "upper_mark_eV": -2.0}}, "shares_within_0.3_eV_of_the_valence_band_top_percent": {"C 2p": 80, "Ge 4p": 9, "Sn 5p": 5, "H 1s": 3, "Ge 4s": 1, "the rest": 2}, "shares_within_0.3_eV_of_the_conduction_band_bottom_percent": {"C 2p": 79, "Sn 5p": 5, "H 1s": 2, "Ge 4p": 2, "Ge 4s": 1, "the rest": 9}, "shares_of_the_highest_filled_state_percent": {"C 2p": 67, "Ge 4p": 16, "Sn 5p": 9, "H 1s": 4, "Ge 4s": 1, "the rest": 3}, "shares_of_the_lowest_empty_state_percent": {"C 2p": 76, "Sn 5p": 7, "Ge 4p": 3, "H 1s": 2, "Ge 4s": 2, "Sn 5s": 1, "the rest": 9}}, "structure": {"cell": {"a": 9.561, "b": 9.624, "c": 10.411, "alpha": 73.12, "beta": 64.61, "gamma": 73.88}, "sites": [["Sn", "2i", 0.1544, 0.2055, 0.074], ["Ge", "2i", 0.2813, 0.3894, 0.111], ["C", "2i", 0.0949, 0.7198, 0.8314], ["C", "2i", 0.0907, 0.221, 0.8036], ["C", "2i", 0.1238, 0.2129, 0.6617], ["C", "2i", 0.1545, 0.5869, 0.7819], ["C", "2i", 0.1808, 0.9819, 0.3455], ["C", "2i", 0.201, 0.8046, 0.8154], ["C", "2i", 0.2103, 0.1828, 0.8575], ["C", "2i", 0.2136, 0.9931, 0.1987], ["C", "2i", 0.2132, 0.8468, 0.4322], ["C", "2i", 0.2817, 0.8658, 0.1399], ["C", "2i", 0.2797, 0.7206, 0.3725], ["C", "2i", 0.2779, 0.1673, 0.572], ["C", "2i", 0.3144, 0.7304, 0.2264], ["C", "2i", 0.3161, 0.5393, 0.7175], ["C", "2i", 0.3623, 0.757, 0.7517], ["C", "2i", 0.3644, 0.1354, 0.7666], ["C", "2i", 0.3979, 0.1285, 0.6244], ["C", "2i", 0.4199, 0.6248, 0.7023], ["H", "2i", 0.0301, 0.7421, 0.128], ["H", "2i", 0.0292, 0.2422, 0.6221], ["H", "2i", 0.0754, 0.5185, 0.7925], ["H", "2i", 0.1273, 0.079, 0.3944], ["H", "2i", 0.1589, 0.9094, 0.8509], ["H", "2i", 0.1872, 0.8398, 0.5458], ["H", "2i", 0.2201, 0.3823, 0.275], ["H", "2i", 0.2382, 0.5491, 0.0408], ["H", "2i", 0.3089, 0.8709, 0.0261], ["H", "2i", 0.3045, 0.6155, 0.4404], ["H", "2i", 0.3045, 0.1619, 0.4611], ["H", "2i", 0.3601, 0.4357, 0.6797], ["H", "2i", 0.3677, 0.6324, 0.1794], ["H", "2i", 0.4428, 0.8242, 0.7399], ["H", "2i", 0.4602, 0.1057, 0.8047], ["H", "2i", 0.4598, 0.3485, 0.0589], ["H", "2i", 0.4541, 0.4103, 0.3487], ["H", "2i", 0.4818, 0.9057, 0.4459]], "relaxed_in": "r²SCAN+rVV10", "starting_structure": "a measured one from the Crystallography Open Database"}, "ground_state": {"method": "r²SCAN+rVV10", "program": "our DFT code", "energy_above_hull_meV_per_atom": 218, "magnetic_order": "none"}, "run_times": {"this_property": ["Our DFT code, r²SCAN+rVV10 single point with density of states (76 atoms, 3×3×3 k-mesh, 252-point k-mesh for the density of states): 5.3 min on 16 vCPUs (Intel Xeon)."]}}